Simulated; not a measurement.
{"formula": "C6H8N2O2S", "space_group": "P-1", "property": "relaxed structure and formation energy", "method": {"name": "r²SCAN+rVV10", "program": "dft", "known_error": "On molecular and organic crystals with hydrogen in our tests, none with a Hubbard U, it put 14 formation energies 0.1 eV per atom below their measured enthalpies, and made volumes 5% too small, on average. Its competing phases and elements may have used any of our builds. Put on one zero, their energies agreed within 0.13 meV per atom in nine of ten, but about one magnetic run in fifty ended in another state."}, "notes": ["The hull is built from a list of measured and predicted phases of these elements, in the same method. Most of those were relaxed by a learned potential and then loosely by DFT, which in a few left the potential's cell as it was.", "The formation energy leaves out zero-point energy, which matters with so much hydrogen.", "The cohesive energy is relative to free atoms, and not to free molecules.", "An organic compound can lie far above the hull and still keep, since its bonds change only over high barriers.", "The groups are judged by their atoms' distances, and leave out bonds to metals.", "A label such as C1 counts that element's sites, in the structure's order.", "The formation energy is relative to graphite, H₂ molecules, O₂ molecules, N₂ molecules and orthorhombic S₈.", "In a crystal of molecules, the gap in r²SCAN+rVV10 was typically 35 to 45% narrower than by G₀W₀ in our tests."], "structure": {"cell": {"a": 7.695, "b": 10.183, "c": 10.089, "alpha": 64.58, "beta": 79.95, "gamma": 90.11}, "sites": [["C", "2i", 0.0246, 0.3048, 0.0783], ["C", "2i", 0.1237, 0.0103, 0.2424], ["C", "2i", 0.1335, 0.0641, 0.8336], ["C", "2i", 0.1721, 0.2774, 0.1663], ["C", "2i", 0.2088, 0.4317, 0.4282], ["C", "2i", 0.2111, 0.5772, 0.294], ["C", "2i", 0.2598, 0.1411, 0.1743], ["C", "2i", 0.2647, 0.8189, 0.8877], ["C", "2i", 0.3313, 0.6476, 0.6319], ["C", "2i", 0.3642, 0.2088, 0.4705], ["C", "2i", 0.389, 0.6649, 0.253], ["C", "2i", 0.4595, 0.4206, 0.7759], ["H", "2i", 0.0547, 0.6106, 0.9116], ["H", "2i", 0.0689, 0.9833, 0.3597], ["H", "2i", 0.0753, 0.3329, 0.9601], ["H", "2i", 0.116, 0.2636, 0.2792], ["H", "2i", 0.0919, 0.3597, 0.45], ["H", "2i", 0.1025, 0.6365, 0.3195], ["H", "2i", 0.1778, 0.9142, 0.2352], ["H", "2i", 0.1879, 0.5588, 0.1992], ["H", "2i", 0.2144, 0.4458, 0.5292], ["H", "2i", 0.2687, 0.3727, 0.1131], ["H", "2i", 0.3256, 0.1576, 0.0622], ["H", "2i", 0.3609, 0.1182, 0.243], ["H", "2i", 0.3308, 0.3672, 0.7884], ["H", "2i", 0.3948, 0.7667, 0.1521], ["H", "2i", 0.4074, 0.6937, 0.3427], ["H", "2i", 0.4652, 0.4366, 0.8758], ["O", "2i", 0.1012, 0.1895, 0.8036], ["O", "2i", 0.1766, 0.6005, 0.6773], ["O", "2i", 0.2344, 0.1216, 0.5291], ["O", "2i", 0.3474, 0.7114, 0.9207], ["N", "2i", 0.0223, 0.957, 0.84], ["N", "2i", 0.0983, 0.8272, 0.8587], ["N", "2i", 0.3623, 0.3559, 0.3986], ["N", "2i", 0.4723, 0.5647, 0.6475], ["S", "2i", 0.3395, 0.9916, 0.8749], ["S", "2i", 0.4104, 0.8361, 0.5338]], "relaxed_in": "r²SCAN+rVV10", "before_relaxation": {"source": "a measured one from the Crystallography Open Database", "space_group": "P-1", "cell": {"a": 7.84, "b": 10.464, "c": 10.514, "alpha": 63.84, "beta": 79.62, "gamma": 89.42}, "sites": [["C", "2i", 0.0149, 0.2948, 0.0815], ["C", "2i", 0.1102, 0.007, 0.2438], ["C", "2i", 0.1386, 0.0634, 0.8314], ["C", "2i", 0.1568, 0.2672, 0.1669], ["C", "2i", 0.2163, 0.4279, 0.4232], ["C", "2i", 0.2158, 0.5722, 0.2966], ["C", "2i", 0.2431, 0.1341, 0.1786], ["C", "2i", 0.2686, 0.8248, 0.8879], ["C", "2i", 0.3309, 0.6421, 0.6356], ["C", "2i", 0.3757, 0.2141, 0.4635], ["C", "2i", 0.3866, 0.6592, 0.2582], ["C", "2i", 0.463, 0.4199, 0.7726], ["H", "2i", 0.0466, 0.6251, 0.9163], ["H", "2i", 0.0628, 0.9847, 0.3437], ["H", "2i", 0.0648, 0.3187, 0.9817], ["H", "2i", 0.1083, 0.2567, 0.2629], ["H", "2i", 0.1108, 0.37, 0.4409], ["H", "2i", 0.1211, 0.6229, 0.3209], ["H", "2i", 0.1655, 0.9244, 0.2418], ["H", "2i", 0.1973, 0.5596, 0.214], ["H", "2i", 0.2197, 0.4396, 0.5092], ["H", "2i", 0.243, 0.3483, 0.1203], ["H", "2i", 0.3015, 0.1481, 0.0833], ["H", "2i", 0.3298, 0.1158, 0.2384], ["H", "2i", 0.3544, 0.3669, 0.7878], ["H", "2i", 0.3863, 0.7495, 0.1739], ["H", "2i", 0.3998, 0.6795, 0.3377], ["H", "2i", 0.4674, 0.429, 0.8599], ["O", "2i", 0.107, 0.1856, 0.8012], ["O", "2i", 0.1815, 0.5944, 0.6791], ["O", "2i", 0.2521, 0.1266, 0.5219], ["O", "2i", 0.3506, 0.7204, 0.9212], ["N", "2i", 0.0302, 0.9604, 0.8385], ["N", "2i", 0.1066, 0.8325, 0.8569], ["N", "2i", 0.3682, 0.3568, 0.3917], ["N", "2i", 0.4708, 0.5625, 0.6507], ["S", "2i", 0.3395, 0.9923, 0.8731], ["S", "2i", 0.4027, 0.8258, 0.5409]]}}, "values": {"formation_energy_eV_per_atom": -0.248, "energy_above_hull_meV_per_atom": 224, "cohesive_energy_eV_per_atom": 4.63, "band_gap_eV": 4.0, "gap_is_direct": true, "least_direct_gap_eV": 4.0, "density_g_per_cm3": 1.63, "volume_Å3_per_atom": 9.22, "magnetic_order": "none", "covalent_groups_of_non_metals_per_formula_unit": {"C6H8N2O2S": 1}, "dimensions_of_bonding": 0, "is_polar": false, "nearest_neighbours_Å": {"C–H": 1.09, "C–O": 1.21, "C–N": 1.36, "C–S": 1.79}, "neighbours": {"C1, C2, C5 and C12": "2 H at 1.09 to 1.10 Å (109 to 110° apart), 1 N at 1.47 Å and 1 C at 1.51 to 1.52 Å (N–C–C 109 to 110°)", "C3, C8, C9 and C10": "1 O at 1.21 to 1.22 Å, 1 N at 1.36 Å (O–C–N 125 to 126°) and 1 S at 1.79 Å", "C4, C6, C7 and C11": "2 H at 1.09 to 1.10 Å (107 to 108° apart) and 2 C at 1.51 to 1.52 Å (C–C–C 110 to 111°)", "H1, H2, H3, H4, H5, H6, H7, H8, H9, H10, H11, H12, H13, H14, H15 and H16": "1 C at 1.09 to 1.10 Å", "O1, O2, O3 and O4": "1 C at 1.21 to 1.22 Å", "N1, N2, N3 and N4": "2 C at 1.36 to 1.47 Å and 1 N at 1.40 Å", "S1 and S2": "2 C at 1.79 Å (91° apart)"}, "lowest_mixture_of_other_formulas": [{"formula": "(NH4)2SO4", "space_group": "Pna2_1", "share_of_atoms": 0.395, "formation_energy_eV_per_atom": -0.92, "structure_is_from": "the Materials Project"}, {"formula": "C", "share_of_atoms": 0.316}, {"formula": "(NH4)2S", "space_group": "Fm-3m", "share_of_atoms": 0.289, "formation_energy_eV_per_atom": -0.377, "structure_is_from": "OQMD"}], "energy_above_that_mixture_meV_per_atom": 224}, "measured": ["Measured at an unlisted temperature: a = 7.840 Å, b = 10.464 Å, c = 10.514 Å, α = 63.84°, β = 79.62° and γ = 89.42° (Xi et al., Acta Crystallographica E, 2011; COD 2231994). The relaxed volume is 7.7% smaller. In the measured cell, the relaxed fractional coordinates put every atom but H within 0.16 Å of its measured place, and every H within 0.30 Å. A measured place of H is often rough, above all where it was found with X-rays, which hardly see H and put it too near the atom that it is bonded to.", "Measured: volume 9.99 Å³/atom (293 K, diffraction)."], "notes_on_the_results": {"notes": ["DFT reaches this structure both by itself and after a learned potential has taken the relaxation's first steps. No distortion of lower symmetry was looked for, except any that an order of spins or orbitals brings, so the crystal may be unstable against one.", "Its volume ends 8% smaller than in the measured structure from which it began. The calculation leaves out thermal and zero-point expansion.", "The strongest bonds, judged by their lengths, form separate C₆H₈O₂N₂S groups, and the shortest contact between those is H–H at 2.23 Å. Between atoms other than H it is C–O at 2.83 Å.", "Another structure of this formula, a measured one (COD 2016151) in space group P-1 too, made of separate C₆H₈O₂N₂S molecules whose atoms are bonded differently, lies 59 meV per atom below the crystal. That structure has a formation energy of −0.307 eV per atom and 9.5 Å³ per atom, and is listed with 38 atoms in its primitive cell. On its own mesh of k-points, that structure's gap is 2.8 eV in r²SCAN+rVV10.", "No moments survive from a start with parallel spins.", "The band gap is direct, at the zone-boundary point k = (0, 0.5, 0). The valence bands are as high at the zone-boundary point k = (0, 0, 0.5), to within 0.01 eV. Here k is in the reciprocal axes of the conventional cell."]}, "run_times": {"relaxation_and_ground_state": ["The learned potential PET-MAD, first guess at the structure, which DFT may not use (76 atoms): 88 s on 4 vCPUs (AMD EPYC).", "r²SCAN+rVV10 single point, 2 runs (76 atoms, 12 k-points, spin-polarised): 26 s each on 16 vCPUs (Intel Xeon).", "r²SCAN+rVV10 relaxation, 4 runs (76 atoms): from 28 s (12 k-points, 8 steps) to 52 s (12 k-points, 12 steps) on 16 vCPUs (Intel Xeon), summing to 2.5 min.", "r²SCAN+rVV10 single point with band energies, 2 runs (76 atoms, 18 k-points): 9 s (bands at 18 k-points) and 16 s (bands at 65 k-points) on 16 vCPUs (AMD EPYC).", "Together these used 66 vCPU-minutes."]}}